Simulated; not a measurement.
{"material": "amorphous GaTbO₃ on monolayer WSe₂", "family": "amorphous insulators on monolayer channels", "design": {"channel": "WSe2", "host": "Ga", "guest": "Tb", "share": 0.5, "nitrogen": 0}, "what": "one periodic stack of amorphous GaTbO₃ and monolayer WSe₂, with two interfaces", "formula": "Ga26Tb26W12H8O82Se24", "method": "A stack is periodic, with one perfect trigonal prismatic sheet of 12 formula units between the two faces of a film of the insulator. The film was melted and quenched alone by the learned potential PET-MAD, with every mass set to 25 u, and four hydrogens on each face, which extra anions balance (two H₂O in an oxide). Restraints kept it within 21 Å, the anions apart, and each hydrogen on an anion near its face. That potential, with D3's dispersion, laid the sheet on the film and set the stack's height. Then r²SCAN+rVV10 relaxed its atoms for up to about eight steps at Γ, and r²SCAN at one other k-point lined up the sheet and the film's middle by the potentials at their atoms. The insulator's edges are medians over 6 cells of the glass alone, which PET-MAD quenched and r²SCAN relaxed. They are from PBE0 with 1/ε∞ of exact exchange, in one snapshot of PET-MAD's zero-point and 300 K vibrations. The sheet is cut from the 2H crystal, as r²SCAN+rVV10 relaxes that. Its edges are the free sheet's in HSE06, each moved as spin–orbit coupling moves r²SCAN's. The code is our DFT code, but for the crystal, the spin–orbit shifts and the glass's ε∞, which are VASP's.", "check_against_measurements": {"summary": "This method failed its check, against 20 barriers for holes by photoemission on MoS₂ and WS₂ of one or more layers. A change of insulator was 1.31 eV off (root mean square), where 0.5 was allowed and predicting no change gives 1.28. The values were 1.0 eV off, and the worst, one each of TiO₂ and ZnO, 2.5 eV. Three changes of channel on silica were 0.95 eV off, against 0.57. Six conduction edges by internal photoemission were from 0.4 eV too low to 1.4 eV too high. These figures are from before hydrogen was tethered to the anions in the melt. The channel's gap, which the barrier for electrons subtracts, is unchecked, as are the density, the permittivity and the bonds.", "properties": {}}, "known_limit": "Where our DFT code holds a lanthanide's 4f shell in the core, it uses pslibrary's PAW files with an added f projector. That projector was set by agreement with VASP, so a repeat in VASP isn't wholly independent.", "caveats": ["The barriers rest on the dipoles of the film's faces, which the potential and the assumed amount of hydrogen set, and the standard errors leave that out. The potential feels no long-range field, and nothing keeps a film unpolarised. So a stack's barriers are for the film's middle, between faces whose own can differ by 2 eV. An insulator that is grown on a sheet may meet it quite differently, and its screening of the sheet's gap isn't included.", "A stack has a gap if r²SCAN gives it over 0.3 eV at its one k-point. The others are averaged in, and the mean is unsound if they are the majority.", "The learned potential treated Tb as Y. DFT has Tb with its 4f shell in the core, so the edges leave out any 4f levels.", "By our own rule, a cell is partly crystallised if its cations' strongest Bragg peak is over half a perfect crystal's. Glassy ones have 0.15 to 0.4 of it, and some lie between.", "The hybrid's gaps of these glasses can miss those of real films by about 2 eV either way. Silica's is 9.9 eV against a measured 8.9 (Afanas'ev and Stesmans, 2000).", "The quick quench leaves defects in some films, such as molecules of water, or silicon with under four anions."], "this_stack": {"electron_barrier_ev": 1.686, "hole_barrier_ev": 1.746, "r2scan_gap_at_one_k_point_ev": 2.263}, "mean_of_all_stacks": {"electron_barrier_ev": 1.194, "hole_barrier_ev": 2.238, "percent_with_a_gap": 100.0}, "partly_crystallised": false, "strongest_bragg_peak_of_the_cations": 0.155, "closest_pair_across_without_hydrogen": {"atoms": "Se–O", "angstrom": 3.02}, "hydrogens_on_no_anion": 0, "oxygens_with_two_or_more_hydrogens": 0, "quench_ps": 15.0, "structure_from_learned_potential": {"lattice_angstrom": [[11.424, 0.0, 0.0], [-5.712, 9.894, 0.0], [0.0, 0.0, 24.464]], "sites_fractional": [["W", 0.1806, 0.6327, 0.0669], ["Se", 0.8475, 0.3008, 0.9975], ["Se", 0.8475, 0.2996, 0.1328], ["W", 0.3455, 0.9652, 0.066], ["Se", 0.0155, 0.6325, 0.9988], ["Se", 0.0136, 0.6337, 0.1347], ["W", 0.1812, 0.132, 0.065], ["Se", 0.8464, 0.7974, 0.9982], ["Se", 0.8465, 0.7996, 0.1334], ["W", 0.3469, 0.4661, 0.0661], ["Se", 0.0131, 0.1322, 0.9973], ["Se", 0.0129, 0.1306, 0.1314], ["W", 0.5133, 0.799, 0.0666], ["Se", 0.1811, 0.4671, 0.9981], ["Se", 0.1791, 0.4642, 0.134], ["W", 0.5121, 0.2995, 0.0652], ["Se", 0.1808, 0.9644, 0.9977], ["Se", 0.1797, 0.9665, 0.1341], ["W", 0.6789, 0.6323, 0.0661], ["Se", 0.3469, 0.3005, 0.9974], ["Se", 0.346, 0.2986, 0.1336], ["W", 0.8453, 0.9647, 0.0647], ["Se", 0.5125, 0.633, 0.9983], ["Se", 0.513, 0.6322, 0.1345], ["W", 0.6802, 0.1331, 0.065], ["Se", 0.3469, 0.7981, 0.9989], ["Se", 0.3471, 0.8003, 0.1348], ["W", 0.8477, 0.4669, 0.0662], ["Se", 0.5121, 0.1315, 0.9971], ["Se", 0.5122, 0.1335, 0.1325], ["W", 0.0144, 0.7995, 0.066], ["Se", 0.6808, 0.466, 0.9984], ["Se", 0.679, 0.4654, 0.1337], ["W", 0.0137, 0.2997, 0.0651], ["Se", 0.6782, 0.9649, 0.9973], ["Se", 0.6814, 0.9675, 0.1331], ["O", 0.7434, 0.5868, 0.3825], ["O", 0.8885, 0.337, 0.7594], ["Tb", 0.8267, 0.4638, 0.3263], ["O", 0.4026, 0.3434, 0.7828], ["Tb", 0.3072, 0.1317, 0.7584], ["O", 0.2715, 0.8259, 0.8769], ["Tb", 0.5794, 0.543, 0.8062], ["Ga", 0.0273, 0.0754, 0.8503], ["O", 0.868, 0.8184, 0.4423], ["O", 0.3924, 0.9861, 0.7634], ["Ga", 0.5691, 0.0199, 0.4917], ["O", 0.1717, 0.2547, 0.5546], ["O", 0.1846, 0.9684, 0.6997], ["Tb", 0.0837, 0.4598, 0.7025], ["Ga", 0.0903, 0.3194, 0.5054], ["O", 0.6103, 0.9432, 0.5491], ["O", 0.5455, 0.6541, 0.4653], ["O", 0.0203, 0.9352, 0.8894], ["O", 0.655, 0.1899, 0.4612], ["O", 0.314, 0.8654, 0.3154], ["O", 0.8829, 0.674, 0.2837], ["O", 0.3931, 0.988, 0.4887], ["O", 0.6029, 0.2458, 0.7104], ["O", 0.7949, 0.1071, 0.6235], ["O", 0.305, 0.5868, 0.2663], ["Tb", 0.7125, 0.8335, 0.507], ["Ga", 0.1784, 0.0196, 0.6286], ["O", 0.1604, 0.8356, 0.6085], ["Tb", 0.9757, 0.8943, 0.7369], ["Ga", 0.632, 0.3159, 0.4999], ["O", 0.0078, 0.6191, 0.7116], ["O", 0.1789, 0.243, 0.8754], ["O", 0.0776, 0.2851, 0.6571], ["O", 0.6152, 0.2912, 0.3251], ["O", 0.0221, 0.2395, 0.2475], ["O", 0.2977, 0.2145, 0.6569], ["O", 0.516, 0.7794, 0.6371], ["Tb", 0.9085, 0.6302, 0.4425], ["O", 0.8815, 0.0975, 0.838], ["O", 0.5033, 0.3071, 0.4495], ["Tb", 0.2606, 0.8998, 0.4084], ["Ga", 0.6743, 0.5251, 0.5672], ["Tb", 0.497, 0.2315, 0.6223], ["O", 0.2974, 0.0661, 0.8527], ["Tb", 0.8135, 0.0975, 0.2812], ["O", 0.882, 0.6336, 0.5964], ["Tb", 0.8518, 0.8018, 0.3377], ["O", 0.6831, 0.692, 0.5781], ["Tb", 0.6847, 0.8937, 0.7806], ["O", 0.0682, 0.9778, 0.3382], ["Tb", 0.851, 0.2464, 0.4246], ["O", 0.616, 0.7445, 0.3583], ["Ga", 0.5053, 0.2958, 0.3768], ["O", 0.3867, 0.5244, 0.8468], ["O", 0.1069, 0.8021, 0.4946], ["O", 0.8188, 0.8079, 0.8052], ["O", 0.3614, 0.1153, 0.3655], ["O", 0.9698, 0.689, 0.8776], ["O", 0.2091, 0.635, 0.7654], ["O", 0.313, 0.0995, 0.2544], ["Ga", 0.9384, 0.1083, 0.6582], ["O", 0.6307, 0.1949, 0.8275], ["Ga", 0.2323, 0.114, 0.3141], ["Tb", 0.5761, 0.6335, 0.6637], ["O", 0.615, 0.4622, 0.642], ["Ga", 0.9445, 0.2098, 0.7779], ["Tb", 0.0657, 0.612, 0.5764], ["O", 0.8876, 0.2801, 0.3321], ["O", 0.9048, 0.2535, 0.519], ["O", 0.361, 0.5083, 0.6235], ["Ga", 0.0202, 0.9081, 0.4875], ["O", 0.5707, 0.6765, 0.7497], ["Ga", 0.5932, 0.5963, 0.403], ["O", 0.289, 0.3955, 0.4655], ["Ga", 0.6785, 0.9226, 0.3799], ["Ga", 0.7123, 0.3119, 0.7744], ["Tb", 0.319, 0.23, 0.5011], ["O", 0.2931, 0.0752, 0.5677], ["O", 0.2029, 0.6307, 0.6468], ["O", 0.3654, 0.7845, 0.416], ["Tb", 0.3244, 0.6182, 0.4696], ["Tb", 0.3163, 0.6705, 0.8408], ["O", 0.6313, 0.9767, 0.7111], ["Tb", 0.0959, 0.7509, 0.2881], ["Tb", 0.9907, 0.5881, 0.8035], ["O", 0.0302, 0.5435, 0.2862], ["Tb", 0.4784, 0.0786, 0.2917], ["O", 0.4727, 0.0183, 0.6418], ["O", 0.0925, 0.8144, 0.7866], ["O", 0.8929, 0.059, 0.7306], ["O", 0.1326, 0.4991, 0.5154], ["O", 0.9237, 0.4205, 0.6274], ["O", 0.8631, 0.0215, 0.3629], ["Tb", 0.2187, 0.7965, 0.7082], ["O", 0.6812, 0.9732, 0.449], ["O", 0.3116, 0.7421, 0.5468], ["Tb", 0.4679, 0.0087, 0.8529], ["O", 0.8091, 0.7334, 0.6808], ["O", 0.1864, 0.241, 0.3462], ["O", 0.6615, 0.1348, 0.2383], ["Ga", 0.2664, 0.3656, 0.814], ["O", 0.4636, 0.4379, 0.3667], ["O", 0.1107, 0.082, 0.7857], ["Ga", 0.1389, 0.8652, 0.8602], ["O", 0.7583, 0.4997, 0.5067], ["Tb", 0.406, 0.7391, 0.3337], ["Ga", 0.8757, 0.7935, 0.6086], ["O", 0.0952, 0.5239, 0.866], ["O", 0.523, 0.8584, 0.8357], ["O", 0.1436, 0.0576, 0.4493], ["O", 0.8063, 0.9003, 0.2635], ["Ga", 0.605, 0.9662, 0.6257], ["O", 0.9194, 0.9019, 0.546], ["O", 0.5093, 0.3553, 0.5498], ["O", 0.0355, 0.2311, 0.435], ["Ga", 0.2913, 0.3894, 0.391], ["Ga", 0.0444, 0.0968, 0.393], ["O", 0.9971, 0.9821, 0.6436], ["O", 0.7545, 0.4918, 0.7755], ["O", 0.6855, 0.6365, 0.8875], ["O", 0.5969, 0.9699, 0.3267], ["O", 0.26, 0.5285, 0.3748], ["Ga", 0.3522, 0.6666, 0.6067], ["Tb", 0.1048, 0.4141, 0.3055], ["O", 0.0609, 0.7436, 0.3765], ["O", 0.8829, 0.4469, 0.41], ["Ga", 0.2743, 0.8982, 0.546], ["Ga", 0.8645, 0.7658, 0.8711], ["Ga", 0.5336, 0.0587, 0.715], ["O", 0.1251, 0.3443, 0.7722], ["Ga", 0.8312, 0.2641, 0.5834], ["Ga", 0.2385, 0.3236, 0.6231], ["O", 0.6656, 0.2512, 0.5699], ["Tb", 0.8133, 0.5185, 0.6766], ["H", 0.6897, 0.202, 0.21], ["H", 0.3167, 0.6016, 0.2275], ["H", 0.7929, 0.8505, 0.2302], ["H", 0.0709, 0.2115, 0.2239], ["H", 0.6733, 0.5858, 0.9207], ["H", 0.2849, 0.1285, 0.8752], ["H", 0.1617, 0.29, 0.9043], ["H", 0.0687, 0.54, 0.9014]]}, "structure_after_r2scan": {"lattice_angstrom": [[11.424, 0.0, 0.0], [-5.712, 9.894, 0.0], [0.0, 0.0, 24.464]], "sites_fractional": [["W", 0.1799, 0.5978, 0.0647], ["Se", 0.8478, 0.2661, 0.9953], ["Se", 0.847, 0.265, 0.1316], ["W", 0.3447, 0.9296, 0.0633], ["Se", 0.0143, 0.599, 0.9964], ["Se", 0.0135, 0.5984, 0.1332], ["W", 0.1807, 0.098, 0.0641], ["Se", 0.8473, 0.7659, 0.9979], ["Se", 0.8466, 0.7651, 0.133], ["W", 0.3469, 0.4314, 0.0646], ["Se", 0.0128, 0.0984, 0.9965], ["Se", 0.0143, 0.098, 0.1322], ["W", 0.5141, 0.7651, 0.0649], ["Se", 0.1805, 0.4318, 0.9962], ["Se", 0.18, 0.4311, 0.1329], ["W", 0.5119, 0.2647, 0.0633], ["Se", 0.1791, 0.9307, 0.9958], ["Se", 0.1807, 0.9317, 0.1331], ["W", 0.6792, 0.5979, 0.065], ["Se", 0.3459, 0.2652, 0.9954], ["Se", 0.3471, 0.2645, 0.1328], ["W", 0.846, 0.9322, 0.0648], ["Se", 0.5127, 0.5985, 0.9966], ["Se", 0.5131, 0.5979, 0.1335], ["W", 0.6799, 0.0984, 0.0633], ["Se", 0.3472, 0.7627, 0.996], ["Se", 0.3466, 0.7655, 0.1327], ["W", 0.8473, 0.4321, 0.0642], ["Se", 0.5117, 0.0966, 0.9946], ["Se", 0.5108, 0.0971, 0.1304], ["W", 0.0144, 0.7654, 0.0647], ["Se", 0.6806, 0.4323, 0.9961], ["Se", 0.6788, 0.4297, 0.1325], ["W", 0.0137, 0.2655, 0.0643], ["Se", 0.6797, 0.9307, 0.9956], ["Se", 0.68, 0.934, 0.1328], ["O", 0.7425, 0.5938, 0.3834], ["O", 0.8914, 0.3472, 0.7599], ["Tb", 0.8292, 0.4751, 0.3263], ["O", 0.4043, 0.3539, 0.7827], ["Tb", 0.3063, 0.1396, 0.7596], ["O", 0.2753, 0.8351, 0.8794], ["Tb", 0.5831, 0.5537, 0.8072], ["Ga", 0.0279, 0.0835, 0.8519], ["O", 0.8658, 0.8291, 0.4419], ["O", 0.397, 0.9987, 0.7651], ["Ga", 0.5648, 0.0285, 0.4908], ["O", 0.1708, 0.2624, 0.5544], ["O", 0.1841, 0.9772, 0.7001], ["Tb", 0.0853, 0.4687, 0.7021], ["Ga", 0.0879, 0.3265, 0.5059], ["O", 0.6052, 0.9517, 0.5485], ["O", 0.5445, 0.6638, 0.4651], ["O", 0.0186, 0.9409, 0.8903], ["O", 0.6525, 0.1995, 0.4614], ["O", 0.3124, 0.8766, 0.317], ["O", 0.8799, 0.681, 0.2827], ["O", 0.3895, 0.9989, 0.4881], ["O", 0.6099, 0.2584, 0.7108], ["O", 0.7924, 0.1131, 0.6234], ["O", 0.3065, 0.5957, 0.2658], ["Tb", 0.7101, 0.8437, 0.5074], ["Ga", 0.1765, 0.0275, 0.6289], ["O", 0.1586, 0.8444, 0.6084], ["Tb", 0.9744, 0.8995, 0.7375], ["Ga", 0.631, 0.3249, 0.5011], ["O", 0.0099, 0.6333, 0.7116], ["O", 0.1789, 0.2527, 0.8762], ["O", 0.0745, 0.2912, 0.6571], ["O", 0.6164, 0.3009, 0.3255], ["O", 0.0232, 0.2466, 0.2452], ["O", 0.2947, 0.2226, 0.6574], ["O", 0.5127, 0.7877, 0.6365], ["Tb", 0.9069, 0.6366, 0.4439], ["O", 0.883, 0.1062, 0.8385], ["O", 0.5072, 0.3234, 0.4495], ["Tb", 0.2542, 0.9109, 0.4079], ["Ga", 0.6732, 0.5342, 0.5685], ["Tb", 0.4942, 0.2401, 0.6236], ["O", 0.2967, 0.0749, 0.8548], ["Tb", 0.8135, 0.1054, 0.2801], ["O", 0.8784, 0.6415, 0.598], ["Tb", 0.8542, 0.8103, 0.3393], ["O", 0.6796, 0.7005, 0.5784], ["Tb", 0.6866, 0.9036, 0.7812], ["O", 0.0713, 0.9873, 0.3396], ["Tb", 0.8476, 0.2502, 0.4238], ["O", 0.617, 0.7536, 0.3583], ["Ga", 0.5076, 0.3088, 0.377], ["O", 0.3899, 0.5331, 0.8488], ["O", 0.1036, 0.81, 0.4943], ["O", 0.8146, 0.8086, 0.8063], ["O", 0.3624, 0.1283, 0.3655], ["O", 0.9752, 0.6964, 0.8795], ["O", 0.2116, 0.6456, 0.765], ["O", 0.3105, 0.1054, 0.2537], ["Ga", 0.9359, 0.1147, 0.6586], ["O", 0.635, 0.2126, 0.8306], ["Ga", 0.2328, 0.1245, 0.3138], ["Tb", 0.5716, 0.6411, 0.6649], ["O", 0.612, 0.4705, 0.6429], ["Ga", 0.948, 0.2192, 0.7783], ["Tb", 0.0619, 0.62, 0.5763], ["O", 0.8875, 0.2901, 0.3304], ["O", 0.902, 0.2603, 0.5191], ["O", 0.3557, 0.5158, 0.6241], ["Ga", 0.0172, 0.9164, 0.4876], ["O", 0.5663, 0.6868, 0.7515], ["Ga", 0.5927, 0.6052, 0.4033], ["O", 0.288, 0.4039, 0.4652], ["Ga", 0.6797, 0.9313, 0.3795], ["Ga", 0.7162, 0.3232, 0.7758], ["Tb", 0.3188, 0.2379, 0.5005], ["O", 0.2918, 0.0842, 0.5683], ["O", 0.2015, 0.6408, 0.6462], ["O", 0.3586, 0.7928, 0.4162], ["Tb", 0.3221, 0.6265, 0.4697], ["Tb", 0.3224, 0.6818, 0.84], ["O", 0.6296, 0.9832, 0.7112], ["Tb", 0.0952, 0.762, 0.2869], ["Tb", 0.9959, 0.5977, 0.8039], ["O", 0.033, 0.5544, 0.2851], ["Tb", 0.4792, 0.0891, 0.2926], ["O", 0.4706, 0.0267, 0.6434], ["O", 0.0964, 0.8256, 0.7884], ["O", 0.893, 0.0672, 0.7313], ["O", 0.1304, 0.5061, 0.5164], ["O", 0.9225, 0.428, 0.6283], ["O", 0.864, 0.0334, 0.3627], ["Tb", 0.2226, 0.8072, 0.707], ["O", 0.679, 0.9847, 0.448], ["O", 0.3087, 0.7516, 0.5462], ["Tb", 0.4717, 0.0217, 0.8542], ["O", 0.8042, 0.7427, 0.6818], ["O", 0.1859, 0.2507, 0.3458], ["O", 0.6609, 0.1445, 0.2371], ["Ga", 0.2691, 0.3761, 0.8149], ["O", 0.4636, 0.4488, 0.3659], ["O", 0.1087, 0.089, 0.7869], ["Ga", 0.1423, 0.874, 0.8622], ["O", 0.7591, 0.5076, 0.5086], ["Tb", 0.4048, 0.7491, 0.3343], ["Ga", 0.8718, 0.801, 0.6095], ["O", 0.1024, 0.5305, 0.8658], ["O", 0.5282, 0.8718, 0.8377], ["O", 0.1435, 0.0639, 0.449], ["O", 0.8155, 0.9108, 0.2631], ["Ga", 0.6019, 0.9743, 0.6253], ["O", 0.9168, 0.9085, 0.5463], ["O", 0.5085, 0.3639, 0.5505], ["O", 0.0334, 0.2363, 0.436], ["Ga", 0.2917, 0.3986, 0.391], ["Ga", 0.045, 0.1057, 0.3931], ["O", 0.995, 0.9891, 0.6441], ["O", 0.7593, 0.5034, 0.7762], ["O", 0.6911, 0.6346, 0.8895], ["O", 0.5968, 0.9771, 0.3258], ["O", 0.2593, 0.5371, 0.3748], ["Ga", 0.3495, 0.6749, 0.6057], ["Tb", 0.1062, 0.4223, 0.3048], ["O", 0.0523, 0.7506, 0.375], ["O", 0.8856, 0.4548, 0.4102], ["Ga", 0.2715, 0.9071, 0.5456], ["Ga", 0.8673, 0.7696, 0.8709], ["Ga", 0.537, 0.0705, 0.7157], ["O", 0.1282, 0.3546, 0.7726], ["Ga", 0.8295, 0.2715, 0.5838], ["Ga", 0.2355, 0.3305, 0.6231], ["O", 0.6642, 0.2595, 0.5711], ["Tb", 0.8107, 0.5214, 0.678], ["H", 0.6925, 0.2245, 0.2151], ["H", 0.3188, 0.6135, 0.2272], ["H", 0.7995, 0.8529, 0.2321], ["H", 0.0739, 0.2113, 0.2273], ["H", 0.6892, 0.5752, 0.918], ["H", 0.2844, 0.1375, 0.8773], ["H", 0.1617, 0.3037, 0.9035], ["H", 0.0729, 0.5439, 0.901]]}, "definitions": "The barrier for holes is the channel's valence edge less the insulator's, and that for electrons is the insulator's conduction edge less the channel's. By our own rule, the glass's valence edge passes over one filled level for every 20 anions, which in oxides usually puts it 0.2 to 0.7 eV under the highest, and with nitrogen can put it further. Its conduction edge passes over up to as many empty levels that are spread over fewer than ten atoms.", "run_times": ["r²SCAN and HSE06 on the channel in our DFT code, 2 runs (3 to 12 atoms): 24 to 45 s each on 16 vCPUs (AMD EPYC, Intel Xeon).", "melt, quench and vibrations of the glass with PET-MAD, 6 runs (110 atoms): 2,431 to 2,535 s each on 4 vCPUs (AMD EPYC).", "r²SCAN relaxation of the glass in our DFT code, 6 runs (110 atoms): 120 to 667 s each on 16 vCPUs (AMD EPYC).", "levels of the glass in our DFT code, once with HSE06 and twice with dielectric-dependent PBE0, 6 runs (110 atoms): 600 to 714 s each on 16 vCPUs (AMD EPYC, Intel Xeon).", "melt and quench of the film with PET-MAD, 16 runs (142 atoms): 2,154 to 3,027 s each on 4 vCPUs (AMD EPYC).", "relaxation of the sheet on the film with PET-MAD and D3, 16 runs (178 atoms): 396 to 761 s each on 4 vCPUs (AMD EPYC).", "r²SCAN+rVV10 relaxation of the stack in our DFT code, 15 runs (178 atoms): 100 to 294 s each on 16 vCPUs (AMD EPYC, Intel Xeon).", "r²SCAN+rVV10 relaxation of the stack in our DFT code, with no result as it stopped with an error, 2 runs: 269 to 291 s each on 16 vCPUs (AMD EPYC)."]}